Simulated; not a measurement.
{"formula": "TlBeF3", "space_group": "Pnma", "property": "orbital make-up of the electronic states", "method": {"name": "r²SCAN, with Löwdin's projections of the states", "program": "our DFT code", "known_error": "In our tests on 61 crystals, our DFT code and VASP agreed within 0.05 eV on a centre and 1 point on a share nine times in ten, but another choice of orbitals often changes a share by 10 to 60% of itself, and typically moves a centre by 0.1 eV, or by 0.3 for an early metal's d and 0.7 for a metal's p."}, "notes": ["Our DFT code projects the states on free atoms' orbitals, made orthogonal by Löwdin's method, and our own script averages over energy, so counts and shares are approximate.", "A shell's centre is the mean energy of the middle 80% of its filled states, over all its element's atoms, and its marks are the means around their 10% and 90% points. Its count includes its share of the bonds, so a formally empty shell has one too.", "What a shell has below the lowest energy that is counted, as in the 2s bands of N, O and F, is left out, so its count can be short.", "Energies are from the valence-band top, and states are counted down to −12 eV, or −17 for Tl 6s. A shell may have gaps between its marks, so its centre is a mean and needn't be a level. Weight in a distant band can pull a mark far out, and the centre too.", "The shares of the highest filled and the lowest empty state are means over any states that are degenerate with them. Those within 0.3 eV can differ, since a flatter band nearby can outweigh that state.", "The rest of the states lies in shells that aren't named, such as most elements' outer s, or in no orbital, as between the atoms.", "These states are calculated without spin–orbit coupling, which would split Tl 6p.", "The remaining notes are on the crystal's structure and ground state.", "Without spin–orbit coupling, the gap in r²SCAN of a halide of Tl or Pb is typically about 10% too narrow.", "With spin–orbit coupling a gap in r²SCAN is usually too narrow, so it needn't be nearer the real one than the gap without."], "structure": {"cell": {"a": 4.628, "b": 5.846, "c": 11.444}, "sites": [["Tl", "4c", 0.2294, 0.25, 0.1098], ["Be", "4c", 0.3208, 0.25, 0.8283], ["F", "4c", 0.1519, 0.25, 0.7083], ["F", "8d", 0.242, 0.5344, 0.3983]], "relaxed_in": "r²SCAN", "starting_structure": "a calculated one from the Alexandria database"}, "values": {"filled_shells": {"Tl 6s": {"electrons_per_atom": 1.8, "centre_eV": -1.46, "lower_mark_eV": -4.2, "upper_mark_eV": -0.1}, "Tl 6p": {"electrons_per_atom": 0.4, "centre_eV": -2.68, "lower_mark_eV": -4.2, "upper_mark_eV": -0.7}, "F 2p": {"electrons_per_atom": 5.6, "centre_eV": -2.99, "lower_mark_eV": -5.1, "upper_mark_eV": -1.6}}, "shares_within_0.3_eV_of_the_valence_band_top_percent": {"Tl 6s": 60, "F 2p": 36, "Tl 6p": 2, "the rest": 2}, "shares_within_0.3_eV_of_the_conduction_band_bottom_percent": {"Tl 6p": 84, "F 2p": 3, "Tl 6s": 2, "the rest": 10}, "shares_of_the_highest_filled_state_percent": {"Tl 6s": 62, "F 2p": 37, "Tl 6p": 1, "the rest": 1}, "shares_of_the_lowest_empty_state_percent": {"Tl 6p": 86, "F 2p": 2, "Tl 6s": 1, "the rest": 11}}, "ground_state": {"method": "r²SCAN", "program": "our DFT code", "energy_above_hull_meV_per_atom": 0, "magnetic_order": "none"}, "run_times": {"this_property": ["Our DFT code, r²SCAN single point with density of states (20 atoms, 90 k-points, 600-point k-mesh for the density of states): 37 s on 16 vCPUs (Intel Xeon)."]}}